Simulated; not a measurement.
{"formula": "MgZnS2", "space_group": "Pmn2_1", "property": "relaxed structure and formation energy", "method": {"name": "r²SCAN", "program": "dft", "known_error": "On compounds other than oxides and halides in our tests, it missed measured formation enthalpies by 0.06 eV per atom and volumes by 1.6% on average. Its competing phases and elements may have used any of our builds. Put on one zero, their energies agreed within 0.13 meV per atom in nine of ten, but about one magnetic run in fifty ended in another state."}, "notes": ["A learned potential took the relaxation's first steps, and DFT finished it. No distortion of lower symmetry was looked for, except any that an order of spins or orbitals brings, so the crystal may be unstable against one.", "The hull is built from a list of measured and predicted phases of these elements, in the same method. Most of those were relaxed by a learned potential and then loosely by DFT, which in a few left the potential's cell as it was.", "A label such as S1 counts that element's sites, in the structure's order.", "The formation energy is relative to hcp Mg, hcp Zn and orthorhombic S₈.", "The gap in r²SCAN is typically 20 to 30% too narrow, by our tests."], "caution": "Some of these results are doubtful; see the notes after them.", "structure": {"cell": {"a": 3.906, "b": 6.812, "c": 6.344}, "sites": [["Mg", "2a", 0, 0.0871, 0], ["Zn", "2a", 0, 0.4197, 0.4992], ["S", "2a", 0, 0.0943, 0.6158], ["S", "2a", 0, 0.427, 0.1282]], "relaxed_in": "r²SCAN", "before_relaxation": {"source": "a calculated one from the Alexandria database", "space_group": "Pmn2_1", "cell": {"a": 3.939, "b": 6.865, "c": 6.396}, "sites": [["Mg", "2a", 0, 0.0871, 0], ["Zn", "2a", 0, 0.4192, 0.4992], ["S", "2a", 0, 0.0933, 0.6161], ["S", "2a", 0, 0.4263, 0.1277]]}}, "values": {"formation_energy_eV_per_atom": -1.303, "energy_above_hull_meV_per_atom": 26, "cohesive_energy_eV_per_atom": 3.58, "band_gap_eV": 3.32, "gap_is_direct": true, "least_direct_gap_eV": 3.32, "density_g_per_cm3": 3.03, "volume_Å3_per_atom": 21.1, "magnetic_order": "none", "dimensions_of_bonding": 3, "is_polar": true, "nearest_neighbours_Å": {"Zn–S": 2.34, "Mg–S": 2.43}, "neighbours": {"Mg": "4 S (2 at 2.43, 1 at 2.44 and 1 at 2.45 Å) [MgS₄ tetrahedron]", "Zn": "4 S (1 at 2.34, 1 at 2.35 and 2 at 2.36 Å) [ZnS₄ tetrahedron]", "S1": "1 Zn at 2.34 Å and 3 Mg (2 at 2.43 and 1 at 2.44 Å)", "S2": "3 Zn (1 at 2.35 and 2 at 2.36 Å) and 1 Mg at 2.45 Å"}, "shortest_distances_of_other_pairs_Å": {"Zn–Zn": 3.88, "Mg–Zn": 3.89, "Mg–Mg": 3.91}, "lowest_mixture_of_other_formulas": [{"formula": "MgS", "space_group": "Fm-3m", "share_of_atoms": 0.5, "formation_energy_eV_per_atom": -1.677, "structure_is_from": "the Materials Project"}, {"formula": "ZnS", "space_group": "F-43m", "share_of_atoms": 0.5, "formation_energy_eV_per_atom": -0.982, "structure_is_from": "the Materials Project"}], "energy_above_that_mixture_meV_per_atom": 26}, "notes_on_the_results": {"notes": ["Through its 4 S, Mg shares corners with 6 Mg (Mg–S–Mg 107°) and 6 Zn. Through its 4 S, Zn shares corners with 6 Mg and 6 Zn (Zn–S–Zn 111 to 112°).", "Another structure of this formula, one from the Materials Project in space group P-4m2, lies 5 meV per atom above the crystal, which counts as a tie, and has nearly the same volume.", "No moments survive from a start with parallel spins.", "The band gap is direct, at Γ."]}, "run_times": {"relaxation_and_ground_state": ["The learned potential PET-MAD, first guess at the structure, which DFT may not use (8 atoms): 12 s on 4 vCPUs (AMD EPYC).", "r²SCAN single point, 2 runs (8 atoms): 13 s (54 k-points, spin-polarised) and 17 s (224 k-points) on 4 vCPUs (AMD EPYC).", "r²SCAN relaxation (8 atoms, 54 k-points, 4 steps): 12 s on 4 vCPUs (AMD EPYC).", "r²SCAN single point with band energies, 2 runs (8 atoms, 54 k-points): 9 s (bands at 4 k-points) and 20 s (bands at 87 k-points) on 4 vCPUs (AMD EPYC).", "Together these used 5.5 vCPU-minutes."]}}